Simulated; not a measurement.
{"series": "Loss of CO from MH2(CO) as a neutral molecule, in the gas", "what_changes": "the central atom, M", "about": "These values are gathered from the members' own records, and the series may have further members that aren't given here. A pair of members is compared in the methods that have both. The methods disagree on it if two put it in opposite orders, each by more than any stated margin, and it's otherwise too close to tell if one is within that margin. Signs are counted likewise. A percentage is null where the mean size is within the margin. Agreement between methods doesn't show that they're right.", "quantities": [{"quantity": "the reaction's enthalpy at 298 K, in kJ/mol", "methods_and_checks": ["Single points, in Gaussian bases, on PBE0-D3(BJ) structures, with shared vibrational and spin–orbit terms. CCSD(T) is in a triple-zeta basis, with MP2's correction to quadruple zeta. A member may never have been made. The check that follows covers only the members that are marked as within it. On 25 measured binding enthalpies of neutral ligands (mostly CO on transition metals, and amines and ethers on group 13), ωB97M-V is off by a mean of 13 kJ/mol (12%), and misses the marks that were set beforehand."], "members": [{"member": "SiH2(CO)", "ωB97M-V": 97.3, "PBE0-D3(BJ)": 137.1, "r²SCAN-D4": 151.3, "ωB97M(2)": 97.1, "CCSD(T)": 90.8}, {"member": "GeH2(CO)", "ωB97M-V": 62.2, "PBE0-D3(BJ)": 93.3, "r²SCAN-D4": 107.9, "ωB97M(2)": 67.8, "CCSD(T)": 63.5}, {"member": "SnH2(CO)", "ωB97M-V": 38.5, "PBE0-D3(BJ)": 56.9, "r²SCAN-D4": 66.1, "ωB97M(2)": 42.2, "CCSD(T)": 36.9}], "agreement": {"margin": 4.0, "all methods": {"on_each_member's_sign": {"agree": 3, "disagree": 0}, "on_each_pair's_order": {"agree": 3, "disagree": 0}}, "PBE0-D3(BJ) against ωB97M-V": {"on_each_member's_sign": {"agree": 3, "disagree": 0}, "on_each_pair's_order": {"agree": 3, "disagree": 0}, "mean_difference": 29.8, "mean_absolute_difference_as_percent_of_the_mean_size": 45.1, "mean_absolute_difference_in_changes_between_members_as_percent_of_their_mean_size": 36.4}, "r²SCAN-D4 against ωB97M-V": {"on_each_member's_sign": {"agree": 3, "disagree": 0}, "on_each_pair's_order": {"agree": 3, "disagree": 0}, "mean_difference": 42.4, "mean_absolute_difference_as_percent_of_the_mean_size": 64.3, "mean_absolute_difference_in_changes_between_members_as_percent_of_their_mean_size": 44.9}, "ωB97M(2) against ωB97M-V": {"on_each_member's_sign": {"agree": 3, "disagree": 0}, "on_each_pair's_order": {"agree": 3, "disagree": 0}, "mean_difference": 3.03, "mean_absolute_difference_as_percent_of_the_mean_size": 4.8, "mean_absolute_difference_in_changes_between_members_as_percent_of_their_mean_size": 9.9}, "CCSD(T) against ωB97M-V": {"on_each_member's_sign": {"agree": 3, "disagree": 0}, "on_each_pair's_order": {"agree": 3, "disagree": 0}, "mean_difference": -2.27, "mean_absolute_difference_as_percent_of_the_mean_size": 4.7, "mean_absolute_difference_in_changes_between_members_as_percent_of_their_mean_size": 13.3}}}, {"quantity": "the length of the bond that breaks, in Å", "methods_and_checks": ["Relaxed in PBE0-D3(BJ), in the DFT code. On 33 measured gas-phase bond lengths, PBE0-D3(BJ) is off by a mean of 0.009 Å (0.5%), and passes the marks that were set beforehand."], "members": [{"member": "SiH2(CO)", "PBE0-D3(BJ)": 1.867}, {"member": "GeH2(CO)", "PBE0-D3(BJ)": 2.006}, {"member": "SnH2(CO)", "PBE0-D3(BJ)": 2.317}]}]}